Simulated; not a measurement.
{"formula": "CaMgPb", "space_group": "Pnma", "property": "relaxed structure and formation energy", "method": {"name": "r²SCAN", "program": "our DFT code", "known_error": "On alloys and other crystals with few anions or none in our tests, it missed measured formation enthalpies by 0.05 eV per atom and volumes by 1.5% on average. Its competing phases and elements may have used one too. Put on one zero, their energies agreed within 0.13 meV per atom in nine of ten, but about one magnetic run in fifty ended in another state."}, "notes": ["A learned potential took the relaxation's first steps, and DFT finished it. No distortion of lower symmetry was looked for, except any that an order of spins or orbitals brings, so the crystal may be unstable against one.", "The hull is built from a list of measured and predicted phases of these elements, in the same method. Most of those were relaxed by a learned potential and then loosely by DFT, which in a few left the potential's cell as it was.", "Without spin–orbit coupling, which lowers free atoms of Tl, Pb, Bi and Po, the cohesive energy is too high.", "The formation energy is relative to fcc Ca, hcp Mg and fcc Pb.", "Our list of phases has no other structure of this formula, so none was compared."], "caution": "Some of these results are doubtful; see the notes after them.", "structure": {"cell": {"a": 7.933, "b": 4.728, "c": 8.878}, "sites": [["Ca", "4c", 0.021, 0.25, 0.1828], ["Mg", "4c", 0.1406, 0.25, 0.561], ["Pb", "4c", 0.2629, 0.25, 0.8825]], "relaxed_in": "r²SCAN", "before_relaxation": {"source": "a calculated one from the Materials Project", "space_group": "Pnma", "cell": {"a": 7.931, "b": 4.732, "c": 8.874}, "sites": [["Ca", "4c", 0.0204, 0.25, 0.1832], ["Mg", "4c", 0.1412, 0.25, 0.561], ["Pb", "4c", 0.2632, 0.25, 0.8829]]}}, "values": {"formation_energy_eV_per_atom": -0.577, "energy_above_hull_meV_per_atom": 0, "cohesive_energy_eV_per_atom": 2.78, "band_gap_eV": 0.0, "states_at_fermi_level_per_eV_per_atom": 0.04, "unenhanced_sommerfeld_coefficient_mJ_per_K2_per_mol_of_atoms": 0.09, "density_g_per_cm3": 5.42, "volume_Å3_per_atom": 27.75, "magnetic_order": "none", "formation_energy_with_spin_orbit_eV_per_atom": -0.592, "band_gap_with_spin_orbit_eV": 0.0, "states_at_fermi_level_with_spin_orbit_per_eV_per_atom": 0.12, "dimensions_of_bonding": 3, "is_polar": false, "nearest_neighbours_Å": {"Mg–Pb": 2.95, "Ca–Pb": 3.28}, "neighbours": {"Ca": "5 Pb (1 at 3.28, 2 at 3.32 and 2 at 3.42 Å), 6 Mg at 3.49 to 3.74 Å and 4 Ca (2 at 4.03 and 2 at 4.14 Å)", "Mg": "4 Pb (2 at 2.95, 1 at 3.01 and 1 at 3.04 Å), 2 Mg at 3.43 Å and 6 Ca at 3.49 to 3.74 Å", "Pb": "4 Mg (2 at 2.95, 1 at 3.01 and 1 at 3.04 Å) and 5 Ca (1 at 3.28, 2 at 3.32 and 2 at 3.42 Å)"}, "lowest_mixture_of_other_formulas": [{"formula": "Ca3Mg4Pb4", "space_group": "Immm", "share_of_atoms": 0.524, "formation_energy_eV_per_atom": -0.471, "structure_is_from": "Alexandria"}, {"formula": "Ca4MgPb3", "space_group": "I4/mcm", "share_of_atoms": 0.381, "formation_energy_eV_per_atom": -0.639, "structure_is_from": "Alexandria"}, {"formula": "Mg", "share_of_atoms": 0.095}], "energy_above_that_mixture_meV_per_atom": -87}, "notes_on_the_results": {"notes": ["The values with spin–orbit coupling rest on a further run, with no atom moved. All the others leave it out. In our tests on six compounds, our DFT code and VASP differed by 0.01 eV per atom on average in the coupling's effect on the formation energy. The coupling's change in the states at the Fermi level is only rough, above all near a band's edge, since its tetrahedra aren't corrected for the bands' curvature. The states vary steeply with energy near the Fermi level, so their average can be far from the density at that level itself.", "The states at the Fermi level are averaged over about 0.1 eV. Its bands overlap so little that this average may be what gives it most of them, so they and the Sommerfeld coefficient are only rough.", "The relaxed crystal is itself among the listed phases, one from the Materials Project, and the Materials Project or the COD lists a sample in its space group.", "No moments survive from a start with parallel spins.", "It has no gap, as the valence and conduction bands overlap, by at least 0.06 eV.", "With spin–orbit coupling it has no gap, as the valence and conduction bands overlap by at least 0.22 eV. Without it there is none, as they overlap by at least 0.06 eV. The two overlaps come from different k-points, so a change in them needn't all be the coupling's.", "Its bands, in r²SCAN, touch or overlap only slightly, and that functional can close a real gap."]}, "run_times": {"relaxation_and_ground_state": ["Our DFT code, r²SCAN single point, 3 runs (12 atoms): from 9 s (108 k-points, light settings) to 20 s (108 k-points, spin-polarised, light settings) on 4 vCPUs (AMD EPYC), summing to 49 s.", "Our DFT code, r²SCAN single point (12 atoms, 280 k-points): 12 s on 16 vCPUs (AMD EPYC).", "Our DFT code, r²SCAN relaxation (12 atoms, 128 k-points, 4 steps): 11 s on 16 vCPUs (AMD EPYC).", "Our DFT code, r²SCAN single point with band energies, 2 runs (12 atoms, 144 k-points): 19 s (bands at 138 k-points) and 19 s (bands at 391 k-points) on 16 vCPUs (AMD EPYC).", "Our DFT code, r²SCAN single point with band energies, 2 runs (12 atoms, 144 k-points): 16 s (bands at 16 k-points) and 17 s (bands at 7 k-points) on 4 vCPUs (AMD EPYC).", "Our DFT code, r²SCAN single point with density of states (12 atoms, 72 k-points, 576-point k-mesh for the density of states): 17 s on 16 vCPUs (AMD EPYC).", "Our DFT code, r²SCAN+SOC single point with density of states (12 atoms, 72 k-points, 576-point k-mesh for the density of states): 42 s on 16 vCPUs (AMD EPYC).", "Our DFT code, r²SCAN+SOC single point with band energies (12 atoms, 72 k-points, bands at 15 k-points): 20 s on 16 vCPUs (AMD EPYC).", "Together these used 43 vCPU-minutes."]}}